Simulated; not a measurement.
{"formula": "C34H28O2", "space_group": "P-1", "property": "refractive index and optical absorption", "method": {"name": "r²SCAN+rVV10 by independent particles, moved to HSE06's gap, without excitons, local fields, phonons or spin–orbit coupling", "program": "dft", "known_error": "In our tests on three crystals of molecules or rare-gas atoms the refractive index was 6 to 9% too high, partly because their relaxed cells are denser than the measured ones."}, "notes": ["Local fields, which are strong in a molecule or a molecular ion, would lower the index most along its bonds, and can halve the birefringence, though they hardly changed a carbonate's.", "The onsets rest on HSE06's gap, which is too narrow in such crystals, and leave out excitons, which lower a real edge and so take back much of that error, or reverse it. In our two tests, that gap lay 0.3 and 0.4 eV above the measured edge of absorption.", "Coordinates of k are in the reciprocal axes of the conventional cell.", "The remaining notes are on the crystal's structure and ground state.", "In a crystal of molecules, the gap in r²SCAN+rVV10 was typically 35 to 45% narrower than by G₀W₀ in our tests."], "structure": {"cell": {"a": 8.275, "b": 8.663, "c": 9.392, "alpha": 108.98, "beta": 95.84, "gamma": 109.03}, "sites": [["C", "2i", 0.0048, 0.4597, 0.3446], ["C", "2i", 0.0729, 0.4241, 0.5849], ["C", "2i", 0.0778, 0.3837, 0.4296], ["C", "2i", 0.0833, 0.1159, 0.8824], ["C", "2i", 0.1319, 0.298, 0.9451], ["C", "2i", 0.1962, 0.0399, 0.9215], ["C", "2i", 0.2707, 0.0359, 0.5468], ["C", "2i", 0.2768, 0.9549, 0.395], ["C", "2i", 0.2957, 0.4044, 0.0457], ["C", "2i", 0.3603, 0.1453, 0.0225], ["C", "2i", 0.3766, 0.2133, 0.6302], ["C", "2i", 0.3865, 0.05, 0.3231], ["C", "2i", 0.3838, 0.9552, 0.1591], ["C", "2i", 0.4092, 0.328, 0.0832], ["C", "2i", 0.4797, 0.0606, 0.0696], ["C", "2i", 0.4875, 0.3087, 0.5604], ["C", "2i", 0.4923, 0.228, 0.4076], ["H", "2i", 0.009, 0.4289, 0.2237], ["H", "2i", 0.044, 0.9679, 0.1957], ["H", "2i", 0.0416, 0.3565, 0.917], ["H", "2i", 0.1291, 0.364, 0.6507], ["H", "2i", 0.1396, 0.2939, 0.3756], ["H", "2i", 0.1546, 0.8973, 0.8754], ["H", "2i", 0.1853, 0.9607, 0.6012], ["H", "2i", 0.1975, 0.8163, 0.3297], ["H", "2i", 0.334, 0.5464, 0.0932], ["H", "2i", 0.3733, 0.275, 0.75], ["H", "2i", 0.3973, 0.8343, 0.8562], ["H", "2i", 0.4181, 0.6955, 0.6431], ["H", "2i", 0.4278, 0.5541, 0.3749], ["H", "2i", 0.4615, 0.5892, 0.8411], ["O", "2i", 0.2972, 0.797, 0.0929]], "relaxed_in": "r²SCAN+rVV10", "starting_structure": "a measured one from the Crystallography Open Database"}, "values": {"refractive_index_at_long_wavelengths": 1.8, "electronic_permittivity": 3.23, "refractive_index_at_589_nm": 1.85, "refractive_index_at_589_nm_by_polarisation": {"at 13° from a": 1.75, "at 30° from c": 1.83, "at 49° from b": 1.96}, "birefringence_at_long_wavelengths": 0.183, "birefringence_at_589_nm": 0.207, "abbe_number": 22, "onset_of_direct_absorption_at_1_per_μm_eV": 3.97, "onset_above_band_gap_eV": 0.0, "onset_of_direct_absorption_at_10_per_μm_eV": 4.67, "direct_absorption_at_589_nm_per_μm": 0, "efficiency_of_an_ideal_solar_cell_0.5_μm_thick_by_direct_absorption_percent": 0.0}, "ground_state": {"method": "r²SCAN+rVV10", "program": "dft", "energy_above_hull_meV_per_atom": 169, "magnetic_order": "none"}, "notes_on_the_results": {"notes": ["Every transition is moved up by 0.92 eV, which makes the least direct gap 3.97 eV, as in HSE06. That is also its band gap.", "The transition across r²SCAN+rVV10's least direct gap, at the zone-boundary point k = (0, 0, 0.5), is weak: its Kane energy 2|p|²/m is 0.25 eV, as a mean over polarisations. The first transition at that point whose mean Kane energy is 1 eV or more lies 0.81 eV higher.", "Some polarisation reaches 1 per μm at 3.97 eV, and at 4.47 eV all of them do, a spread of 0.49 eV. The first polarisation lies at 29° from c and the last at 25° from b, 63° apart. In between, the strongest absorption falls back to 1.1 per μm, at 4.14 eV.", "Up to 11 eV, the mean ε₂, smoothed by 0.1 eV, has peaks of 3.1 at 5.2 eV, 8.5 at 6.3 eV and 0.93 at 7.7 eV.", "The remaining notes are on the crystal's structure and ground state.", "Its volume ends 5% smaller than in the measured structure from which it began. The calculation leaves out thermal and zero-point expansion."]}, "run_times": {"this_property": ["HSE06 single point with band energies (64 atoms, 12 k-points, bands at 6 k-points): 23 s on 16 vCPUs (AMD EPYC).", "r²SCAN+rVV10 single point with independent-particle optics (64 atoms, 36 k-points, 235 bands, k·p interpolation between the k-points): 42 s on 16 vCPUs (AMD EPYC).", "r²SCAN+rVV10 single point with independent-particle optics (64 atoms, 36 k-points, 1 k-point for the optics, 88 empty bands): 37 s on 16 vCPUs (Intel Xeon).", "Together these used 27 vCPU-minutes."]}}